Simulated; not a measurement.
{"formula": "LiBaB9O15", "space_group": "R-3c", "property": "the gap, split-off energies, and Rashba and valley splittings of an insulator", "method": {"name": "a study of the band edges with spin–orbit coupling, starting from the crystal as relaxed in r²SCAN", "program": "dft", "settings": {"functional": "r2SCAN"}, "run_in": "r²SCAN with spin–orbit coupling", "as_run": ["The DFT code calculated the crystal again in r²SCAN with spin–orbit coupling, self-consistently and with no atom moved."], "in_general": "The DFT code finds the band edges self-consistently with spin–orbit coupling, on the ground state's structure. A Rashba or other linear coefficient is half the slope at which the spins' branches part, from where time reversal joins them. In r²SCAN, split-off energies lie typically 5% under the measurements in Carrier and Wei (arXiv:cond-mat/0403409). One giant Rashba splitting matches Sakano's photoemission (arXiv:1205.3005). The gaps are too narrow. The DFT code gives the levels and spins. Our own scripts take their differences and slopes, and take the crystal field out of a split-off energy by Hopfield's model."}, "notes": ["The DFT code calculated the crystal again in r²SCAN with spin–orbit coupling, self-consistently and with no atom moved.", "The crystal has an inversion, which with time reversal keeps every level twofold, so no band's spins are split."], "values": {"band_gap_with_spin–orbit_coupling_in_r²SCAN_in_eV": 6.23, "split-off_energy_of_the_valence_edge_in_r²SCAN_in_eV": null, "spin_splitting_at_the_valence_edge_in_r²SCAN_in_meV": 0, "linear_coefficient_of_the_valence_edge's_spin_splitting_in_r²SCAN_in_eV_Å": 0, "share_of_Rashba's_pattern_in_the_valence_edge's_spins_in_r²SCAN_in_%": 0, "share_of_the_valence_edge's_spins_on_one_axis_in_r²SCAN_in_%": null, "overall_share_of_the_valence_edge's_spins_on_one_axis_in_r²SCAN_in_%": null, "split-off_energy_of_the_conduction_edge_in_r²SCAN_in_eV": null, "spin_splitting_at_the_conduction_edge_in_r²SCAN_in_meV": 0, "linear_coefficient_of_the_conduction_edge's_spin_splitting_in_r²SCAN_in_eV_Å": 0, "share_of_Rashba's_pattern_in_the_conduction_edge's_spins_in_r²SCAN_in_%": 0, "share_of_the_conduction_edge's_spins_on_one_axis_in_r²SCAN_in_%": null, "overall_share_of_the_conduction_edge's_spins_on_one_axis_in_r²SCAN_in_%": null, "valley_splitting_of_the_valence_edge_in_r²SCAN_in_meV": 0}, "structure": {"cell": {"a": 11.019, "c": 17.066}, "sites": [["Li", "6a", 0, 0, 0.25], ["Ba", "6b", 0, 0, 0], ["B", "18e", 0.4309, 0, 0.25], ["B", "36f", 0.0652, 0.2688, 0.1888], ["O", "18e", 0.1725, 0, 0.25], ["O", "36f", 0.0158, 0.2686, 0.9723], ["O", "36f", 0.1056, 0.5513, 0.7936]], "relaxed_in": "r²SCAN", "starting_structure": "a measured one from the Crystallography Open Database"}, "notes_on_the_results": {"notes": ["Band gap with the coupling: 6.23 eV, direct, at Γ, against 6.23 eV without it.", "Without the coupling, neither edge is a threefold level that lies clear of the other bands, so no split-off energy is given."]}, "run_times": {"this_calculation": ["r²SCAN+SOC single point with band energies (52 atoms, 3×3×3 k-mesh, with a search for the band edges over many further k-points): 29 s on 16 vCPUs (AMD EPYC)."]}}